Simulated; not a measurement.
{"formula": "BaPdPtIn2", "space_group": "P4/nmm", "property": "orbital make-up of the electronic states", "method": {"name": "r²SCAN, with Löwdin's projections of the states", "program": "our DFT code", "known_error": "In our tests on 61 crystals, our DFT code and VASP agreed within 0.05 eV on a centre and 1 point on a share nine times in ten, but another choice of orbitals often changes a share by 10 to 60% of itself, and typically moves a centre by 0.1 eV, or by 0.3 for an early metal's d and 0.7 for a metal's p."}, "notes": ["Our DFT code projects the states on free atoms' orbitals, made orthogonal by Löwdin's method, and our own script averages over energy, so counts and shares are approximate.", "A shell's centre is the mean energy of the middle 80% of its filled states, over all its element's atoms, and its marks are the means around their 10% and 90% points. Its count includes its share of the bonds, so a formally empty shell has one too.", "Energies are from the Fermi level, and states are counted down to −12 eV, or −17 for Ba 5p, In 5s and In 5p. A shell may have gaps between its marks, so its centre is a mean and needn't be a level. Weight in a distant band can pull a mark far out, and the centre too.", "Densities of states are of both spins, and are converged to about 5%, except beside narrow peaks and in dips. Those at the Fermi level are averaged over about 0.1 eV, so beside a steep edge they take in its tail.", "The rest of the states lies in shells that aren't named, such as most elements' outer s, or in no orbital, as between the atoms. Most metals' empty p shells aren't projected on, so their neighbours' counts and shares take in part of that weight.", "The empty d shell of Ba is projected on for the shares, and not for the counts.", "The d shell of Ba is wide enough to take in part of the neighbours' states, so its weight at the Fermi level can be too high.", "These states are calculated without spin–orbit coupling, which would split Ba 5p, In 5p and Pt 5d."], "structure": {"origin_choice": 2, "cell": {"a": 4.813, "c": 10.614}, "sites": [["Ba", "2c", 0.25, 0.25, 0.2398], ["Pd", "2a", 0.75, 0.25, 0], ["Pt", "2c", 0.25, 0.25, 0.627], ["In", "2b", 0.75, 0.25, 0.5], ["In", "2c", 0.25, 0.25, 0.8828]], "relaxed_in": "r²SCAN", "starting_structure": "a calculated one from the Open Quantum Materials Database"}, "values": {"filled_shells": {"Ba 5p": {"electrons_per_atom": 5.9, "centre_eV": -13.59, "lower_mark_eV": -13.7, "upper_mark_eV": -13.0}, "Pd 4d": {"electrons_per_atom": 9.4, "centre_eV": -2.87, "lower_mark_eV": -3.9, "upper_mark_eV": -2.0}, "Pt 5d": {"electrons_per_atom": 9.2, "centre_eV": -2.97, "lower_mark_eV": -4.1, "upper_mark_eV": -2.0}, "In 5s": {"electrons_per_atom": 1.4, "centre_eV": -5.54, "lower_mark_eV": -7.5, "upper_mark_eV": -1.3}, "In 5p": {"electrons_per_atom": 2.1, "centre_eV": -2.68, "lower_mark_eV": -6.7, "upper_mark_eV": -0.3}}, "states_at_the_fermi_level_per_eV_per_atom": 0.57, "mean_states_per_eV_per_atom_in_ranges_from_the_fermi_level": {"−1.5 to 0 eV": 0.4, "−0.3 to 0 eV": 0.59, "0 to 0.3 eV": 0.52, "0 to 1.5 eV": 0.49}, "shares_at_the_fermi_level_percent": {"In 5p": 48, "Ba 5d": 19, "Pt 5d": 10, "Pd 4d": 8, "In 5s": 6, "the rest": 9}, "states_at_the_fermi_level_per_eV_per_atom_of_its_element": {"Ba 5d": 0.55, "Pd 4d": 0.23, "Pt 5d": 0.27, "In 5s": 0.083, "In 5p": 0.68}}, "ground_state": {"method": "r²SCAN", "program": "our DFT code", "energy_above_hull_meV_per_atom": 0, "magnetic_order": "none"}, "notes_on_the_results": {"notes": ["Within 1.5 eV of the Fermi level the density of states, per eV and atom and averaged over about 0.1 eV, is highest (0.63) at +0.65 eV. Within 1.5 eV of the Fermi level it is lowest (0.25) at −1.30 eV."]}, "run_times": {"this_property": ["Our DFT code, r²SCAN single point with density of states, 2 runs (10 atoms, 256 k-points, 1,372-point k-mesh for the density of states): 23 to 25 s each on 16 vCPUs (AMD EPYC).", "Of these, the runs added for the analysis of the shells (methods run: r²SCAN) used 6.1 vCPU-minutes.", "Of these, the runs added for the analysis of the Fermi level (methods run: r²SCAN) used 6.7 vCPU-minutes.", "A calculation may also rest on runs that weren't added for it."]}}